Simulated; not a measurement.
{"material": "amorphous SiO₂/largely crystalline HfO₂ with an oxide layer of 50% Ta and 50% Y", "family": "dipole layers between amorphous silica and largely crystalline hafnia", "design": {"dopant": "Y", "codopant": "Ta", "share": 50}, "added_cations_1e14_per_cm2": {"Ta": 3.63, "Y": 3.63}, "method": "Learned potentials made this structure. NEP89 quenched the two films, and PET-MAD relaxed them, and then, with every mass set to 25 u, melted the middle of the stack at 5000 K, held it at 3200 K for 4.5 ps, cooled it to 1400 K in 9 ps and then to 100 K, and relaxed it. r²SCAN at 500 eV (PAW, Γ point, dipole correction) then relaxed it for up to 12 steps, towards 0.12 eV/Å. Atoms tagged 0 stayed where the potentials put them, and those tagged 2 moved as one body. The undoped stacks' and crystalline oxides' values were calculated beforehand in the DFT code, with the same PAW files. A threshold shift is the vacuum step of a blank, which is the same stack with a layer of HfO₂, less this stack's.", "check_against_measurements": "This method missed its check: for six elements, differences between mean shifts were 0.32 V off, where 0.25 was allowed and predicting no change gives 0.44. That supports a large change's direction, and not its size. The other quantities are unchecked. Measured with Y alone, in other stacks: −0.14 V for 0.1 nm of its oxide, and −0.22 V for 0.7 nm (Zheng et al., IEEE Transactions on Electron Devices, 2022).", "limits": "There is no silicon channel, gate metal or fixed charge, and the layer was put at the interface by hand. The potentials have no explicit long-range electrostatics. PET-MAD's energies favour large dipoles more than r²SCAN's do, so it probably exaggerates differences between layers. The slab's free faces can set its gap. The melt's height is fixed by an assumed volume for each oxide, which the added thickness mostly repeats.", "note": "This is one small glass. Its step scatters from glass to glass by 0.6 to 1.2 V, depending on the layer, so only the mean of many is a prediction. A state's shares are as the DFT code divides it among the atoms, and another division would give other shares.", "zero_of_the_shifts": "The blank only adds HfO₂ to HfO₂, which should shift nothing, yet its vacuum step lies 0.26 ± 0.05 V from that of the stack with no layer, for an unknown cause. So the zero of these shifts is unsure by about that much, and those from the blank were mostly more negative than the measured ones. This layer's mean shift is negative from the blank and positive from the stack with no layer, so the calculation doesn't show which way it moves a threshold.", "threshold_shift_of_all_cells_V": {"mean": -0.255, "standard_error": 0.076, "cells": 125, "mean_from_the_stack_with_no_layer": 0.014}, "r2SCAN": {"vacuum_step_hafnia_less_silica_eV": -1.947, "slab_gap_eV": 3.57, "highest_filled_state_shares": {"O": 0.94, "Si": 0.03, "Hf": 0.0, "Ta": 0.0, "Y": 0.02}, "lowest_empty_state_shares": {"O": 0.36, "Si": 0.01, "Hf": 0.11, "Ta": 0.5, "Y": 0.02}, "threshold_shift_V": 0.388, "largest_force_left_eV_per_angstrom": 0.422, "dopants": {"Ta": {"effective_coordination_number": 5.05, "oxygen_bond_angstrom": 1.939, "share_of_its_oxygens_on_Si": 0.28, "share_of_its_oxygens_on_Hf": 0.39}, "Y": {"effective_coordination_number": 4.99, "oxygen_bond_angstrom": 2.249, "share_of_its_oxygens_on_Si": 0.59, "share_of_its_oxygens_on_Hf": 0.29}}, "Si_O_Si_bridges": 41, "oxygens_on_one_Si": 14, "O_O_bonds": 0}, "structure_from_the_learned_potentials": {"cell_angstrom": [10.5, 10.5, 29.0], "elements": "O O Si O O O O Si Si O O Si O O O Si O O Si Si Si O O Si O O O Si O O Si Si O O O O O Si Si O O O Si Si O O Si O O Si O O O O O O O O O Si O Si Si O O O O Si Si O O Si O Hf O Hf O Hf Hf O O Hf Hf O O O O Hf O O O O O O O Hf O Hf O Hf O Hf O O Hf O O Hf O O O Hf O Hf O O O O O Hf O O O Hf O O O O Hf Hf O Hf Hf Hf O O O Hf O O O O O Hf O O O O Ta O O O O O O O Y Ta Y Y O O O Y Ta Ta O O", "tags": "011101000101001110010010000011001100010010101110111010100001101011110111112211121121222211222112111112122111222222221111121112121221121222211222111111111111111111111111", "positions_angstrom": [[2.293, 9.936, 7.024], [7.748, 0.295, 9.993], [5.611, 7.841, 12.043], [9.629, 2.532, 15.774], [10.026, 10.475, 7.229], [9.066, 8.371, 11.867], [7.614, 9.796, 5.92], [3.198, 8.731, 6.429], [0.568, 2.601, 8.497], [6.802, 0.977, 14.176], [9.346, 1.275, 5.132], [4.262, 1.622, 11.248], [1.461, 1.271, 8.504], [9.196, 4.045, 5.263], [9.239, 6.111, 12.934], [6.364, 6.28, 9.68], [4.99, 9.594, 14.667], [6.15, 9.936, 8.076], [1.002, 10.329, 7.923], [8.326, 6.919, 11.878], [3.392, 6.002, 7.305], [3.493, 7.612, 7.582], [6.096, 9.396, 12.362], [0.441, 7.893, 5.629], [5.853, 1.203, 6.114], [0.282, 7.858, 7.27], [1.754, 5.787, 7.372], [6.083, 5.442, 6.571], [5.552, 7.539, 10.429], [5.067, 0.535, 10.371], [0.398, 6.431, 8.081], [9.341, 2.633, 6.052], [7.881, 6.382, 10.338], [2.899, 5.298, 10.629], [2.081, 8.043, 5.357], [0.166, 2.857, 6.955], [4.703, 9.292, 5.947], [4.08, 4.437, 9.859], [6.062, 10.117, 6.459], [10.09, 9.16, 5.048], [3.076, 5.983, 15.614], [6.029, 2.026, 8.575], [6.15, 4.94, 15.587], [9.2, 10.286, 5.824], [0.66, 9.533, 9.293], [1.457, 3.824, 9.057], [1.46, 0.856, 12.593], [9.614, 5.577, 7.485], [10.294, 0.007, 15.619], [5.593, 2.198, 14.017], [9.815, 2.63, 9.616], [6.267, 6.156, 8.014], [6.851, 6.954, 12.622], [4.55, 5.86, 6.104], [2.942, 0.942, 11.929], [10.116, 6.56, 5.117], [7.469, 5.895, 5.798], [5.995, 3.833, 6.575], [8.076, 2.392, 7.032], [6.328, 0.549, 9.304], [5.196, 2.201, 12.468], [9.087, 5.544, 5.908], [10.06, 2.952, 11.231], [3.85, 4.76, 8.275], [0.421, 1.579, 11.538], [0.544, 4.26, 11.429], [5.57, 4.96, 10.233], [1.376, 4.941, 10.228], [6.465, 2.39, 7.057], [8.933, 3.107, 12.336], [0.565, 6.265, 9.673], [6.412, 9.864, 13.867], [6.128, 4.501, 19.976], [8.178, 0.58, 19.844], [4.603, 0.442, 21.943], [8.095, 1.703, 23.522], [1.069, 9.499, 18.349], [1.196, 5.805, 19.768], [4.416, 0.764, 19.928], [6.341, 2.854, 23.951], [2.917, 4.653, 20.227], [7.481, 7.504, 15.962], [9.841, 4.289, 22.419], [0.566, 1.654, 17.932], [4.602, 5.691, 21.937], [9.848, 0.413, 23.896], [1.091, 0.447, 21.938], [4.597, 6.951, 23.519], [5.855, 1.346, 17.087], [1.925, 8.01, 14.316], [9.85, 8.104, 23.949], [8.098, 8.419, 22.136], [4.6, 8.418, 22.13], [6.449, 9.799, 20.263], [1.741, 3.434, 16.009], [4.596, 1.704, 23.522], [8.206, 1.921, 18.161], [4.542, 5.935, 19.927], [3.512, 8.734, 16.419], [6.514, 3.125, 18.339], [1.427, 1.575, 14.042], [1.092, 1.704, 23.52], [6.177, 1.81, 19.838], [1.092, 3.171, 22.129], [1.094, 6.954, 23.516], [5.597, 6.483, 15.336], [0.695, 9.932, 12.641], [9.846, 3.187, 18.671], [6.351, 0.413, 23.893], [4.594, 3.165, 22.127], [2.844, 5.662, 23.881], [9.848, 9.541, 22.422], [8.09, 5.697, 21.938], [2.843, 4.284, 22.416], [8.092, 3.17, 22.131], [1.086, 5.694, 21.936], [0.162, 5.577, 15.296], [1.517, 6.88, 17.831], [7.732, 7.184, 18.038], [9.848, 8.452, 18.206], [4.63, 7.277, 18.396], [2.845, 8.101, 23.947], [2.784, 1.759, 19.712], [6.232, 8.507, 18.702], [9.87, 4.539, 20.304], [6.345, 5.662, 23.895], [2.753, 7.144, 20.067], [6.345, 8.103, 23.952], [2.86, 8.448, 18.492], [6.35, 9.537, 22.424], [8.103, 0.446, 21.94], [1.099, 0.603, 19.732], [8.063, 5.891, 19.751], [6.343, 4.288, 22.421], [2.827, 9.762, 20.27], [9.842, 2.855, 23.949], [2.845, 0.412, 23.889], [8.096, 6.951, 23.523], [2.844, 2.853, 23.947], [9.857, 6.985, 19.583], [9.799, 9.768, 20.254], [1.097, 8.421, 22.125], [9.841, 5.663, 23.891], [2.848, 9.537, 22.422], [7.719, 9.108, 14.528], [7.742, 5.382, 15.589], [0.81, 4.53, 18.178], [4.432, 1.642, 14.953], [0.91, 1.596, 15.911], [5.614, 4.315, 16.981], [6.176, 3.673, 14.476], [6.401, 7.031, 20.194], [4.331, 7.528, 12.987], [9.87, 1.825, 20.158], [9.453, 7.983, 16.243], [6.358, 8.976, 16.735], [9.169, 4.32, 14.167], [1.517, 5.24, 16.424], [9.701, 10.106, 10.676], [10.316, 8.542, 14.066], [2.682, 0.747, 16.533], [8.161, 4.389, 18.375], [4.482, 9.974, 18.346], [8.238, 0.663, 16.246], [3.627, 7.636, 14.822], [4.446, 0.199, 16.317], [3.889, 2.906, 10.329], [8.334, 9.839, 18.192]]}, "structure_after_r2SCAN": {"cell_angstrom": [10.5, 10.5, 29.0], "elements": "O O Si O O O O Si Si O O Si O O O Si O O Si Si Si O O Si O O O Si O O Si Si O O O O O Si Si O O O Si Si O O Si O O Si O O O O O O O O O Si O Si Si O O O O Si Si O O Si O Hf O Hf O Hf Hf O O Hf Hf O O O O Hf O O O O O O O Hf O Hf O Hf O Hf O O Hf O O Hf O O O Hf O Hf O O O O O Hf O O O Hf O O O O Hf Hf O Hf Hf Hf O O O Hf O O O O O Hf O O O O Ta O O O O O O O Y Ta Y Y O O O Y Ta Ta O O", "tags": "011101000101001110010010000011001100010010101110111010100001101011110111112211121121222211222112111112122111222222221111121112121221121222211222111111111111111111111111", "positions_angstrom": [[2.293, 9.936, 7.024], [7.671, 0.315, 10.024], [5.454, 7.71, 11.829], [9.473, 2.203, 15.543], [10.026, 10.475, 7.229], [8.929, 8.159, 11.685], [7.614, 9.796, 5.92], [3.198, 8.731, 6.429], [0.568, 2.601, 8.497], [6.612, 0.773, 13.953], [9.346, 1.275, 5.132], [4.063, 1.477, 11.049], [1.461, 1.271, 8.504], [9.196, 4.045, 5.263], [8.989, 6.033, 13.017], [6.308, 6.104, 9.64], [4.795, 9.353, 14.382], [6.15, 9.936, 8.076], [1.002, 10.329, 7.923], [8.159, 6.744, 11.823], [3.392, 6.002, 7.305], [3.493, 7.612, 7.582], [5.898, 9.268, 12.101], [0.441, 7.893, 5.629], [5.853, 1.203, 6.114], [0.282, 7.858, 7.27], [1.754, 5.787, 7.372], [6.083, 5.442, 6.571], [5.508, 7.412, 10.242], [4.961, 0.44, 10.232], [0.398, 6.431, 8.081], [9.341, 2.633, 6.052], [7.802, 6.113, 10.336], [2.831, 5.193, 10.68], [2.081, 8.043, 5.357], [0.166, 2.857, 6.955], [4.703, 9.292, 5.947], [3.986, 4.357, 9.841], [6.062, 10.117, 6.459], [10.09, 9.16, 5.048], [2.885, 5.394, 15.06], [6.029, 2.026, 8.575], [5.852, 4.626, 15.412], [9.2, 10.286, 5.824], [0.673, 9.491, 9.257], [1.449, 3.817, 9.057], [1.283, 0.633, 12.262], [9.614, 5.577, 7.485], [10.178, -0.341, 15.001], [5.348, 1.921, 13.888], [9.731, 2.667, 9.47], [6.267, 6.156, 8.014], [6.673, 6.868, 12.534], [4.55, 5.86, 6.104], [2.712, 0.73, 11.533], [10.116, 6.56, 5.117], [7.469, 5.895, 5.798], [5.995, 3.833, 6.575], [8.076, 2.392, 7.032], [6.283, 0.546, 9.279], [4.856, 1.989, 12.381], [9.087, 5.544, 5.908], [9.888, 2.864, 11.087], [3.85, 4.76, 8.275], [0.148, 1.424, 11.368], [0.403, 4.144, 11.389], [5.492, 4.823, 10.236], [1.297, 4.887, 10.256], [6.465, 2.39, 7.057], [8.678, 3.013, 12.098], [0.538, 6.235, 9.682], [6.197, 9.682, 13.616], [5.739, 3.819, 19.616], [7.828, 0.054, 19.35], [4.285, -0.22, 21.426], [7.777, 1.042, 23.004], [0.801, 8.886, 17.865], [0.892, 5.142, 19.293], [4.203, 0.21, 19.362], [6.023, 2.193, 23.433], [2.596, 3.982, 19.691], [7.314, 7.169, 15.482], [9.523, 3.628, 21.902], [0.265, 1.056, 17.477], [4.284, 5.03, 21.42], [9.53, -0.248, 23.379], [0.774, -0.214, 21.421], [4.279, 6.29, 23.002], [4.849, 0.982, 17.406], [1.695, 7.448, 13.86], [9.533, 7.443, 23.431], [7.78, 7.758, 21.618], [4.282, 7.757, 21.613], [6.141, 9.146, 19.726], [1.786, 2.874, 15.788], [4.278, 1.042, 23.004], [7.736, 1.413, 17.6], [4.208, 5.257, 19.419], [3.224, 8.209, 15.974], [6.102, 2.58, 18.06], [1.345, 1.367, 13.694], [0.775, 1.043, 23.003], [6.061, 1.211, 19.626], [0.774, 2.51, 21.612], [0.776, 6.293, 22.998], [5.323, 6.128, 15.013], [0.583, 9.692, 12.32], [9.48, 2.6, 18.103], [6.034, -0.248, 23.376], [4.277, 2.504, 21.61], [2.527, 5.0, 23.364], [9.53, 8.88, 21.905], [7.773, 5.036, 21.421], [2.526, 3.623, 21.899], [7.775, 2.509, 21.614], [0.769, 5.033, 21.418], [0.024, 4.975, 14.928], [1.385, 6.189, 17.381], [7.577, 6.77, 17.649], [9.51, 7.961, 17.87], [4.28, 6.604, 17.902], [2.527, 7.44, 23.43], [2.484, 1.121, 19.282], [5.857, 7.823, 18.244], [9.568, 3.908, 19.793], [6.028, 5.0, 23.378], [2.457, 6.496, 19.661], [6.027, 7.442, 23.435], [2.552, 7.812, 18.109], [6.033, 8.876, 21.907], [7.785, -0.215, 21.423], [0.822, 0.003, 19.25], [7.855, 5.342, 19.281], [6.026, 3.627, 21.904], [2.519, 9.141, 19.783], [9.525, 2.194, 23.431], [2.527, -0.249, 23.372], [7.779, 6.29, 23.006], [2.526, 2.192, 23.43], [9.642, 6.38, 19.148], [9.471, 9.106, 19.751], [0.78, 7.76, 21.608], [9.524, 5.002, 23.374], [2.53, 8.876, 21.905], [7.519, 8.945, 14.244], [7.45, 5.057, 15.423], [0.44, 3.941, 17.677], [4.327, 1.31, 14.937], [0.756, 1.233, 15.52], [5.267, 3.976, 16.776], [5.954, 3.382, 14.304], [6.084, 6.332, 19.671], [4.138, 7.297, 12.643], [9.512, 1.217, 19.601], [9.251, 7.639, 15.818], [6.116, 8.489, 16.364], [8.836, 4.015, 13.99], [1.39, 4.688, 16.026], [9.563, 9.911, 10.513], [10.197, 8.198, 13.7], [2.305, 0.117, 16.098], [7.797, 3.855, 17.956], [4.152, 9.212, 17.937], [8.267, 0.156, 15.759], [3.387, 7.117, 14.425], [4.072, -0.319, 16.068], [3.764, 2.806, 10.188], [8.185, 9.46, 17.643]]}, "run_times": ["melt and quench of 2 cells with the learned potential PET-MAD, 64 runs (168 atoms): 2,266 to 6,217 s each on 4 vCPUs (AMD EPYC, Intel Xeon).", "r²SCAN relaxation, 128 runs (168 atoms): 132 to 744 s each on 16 vCPUs (AMD EPYC, Intel Xeon).", "HSE06 single point, 4 runs (168 atoms): 416 to 631 s each on 16 vCPUs (AMD EPYC)."]}